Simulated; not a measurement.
{"formula": "Mg12In3Al", "space_group": "P4/mmm", "property": "Bader charges", "method": {"name": "r²SCAN, with Bader's analysis of the density", "program": "our DFT code", "known_error": "In our tests on over 100 crystals, our DFT code's and VASP's mean charges of an element differed by 0.01 e in the median, and by about 0.3 e at most, in perchlorates, where our DFT code's match a calculation with all the electrons."}, "notes": ["Sites are numbered by element in the order of the structure's list, and are given only where an element's atoms differ by 0.05 e or more.", "A Bader charge is not an oxidation state: in a salt it's usually smaller, and in an alloy it also counts how the atoms share the space.", "Our own script averages the atoms' charges, and gives any maximum of the density on a bond between two like atoms of a non-metal or metalloid to those atoms.", "Electrons between the atoms, as in an electride, count as an atom's unless the density has a maximum there."], "structure": {"cell": {"a": 4.438, "c": 17.745}, "sites": [["Mg", "1a", 0, 0, 0], ["Mg", "1b", 0, 0, 0.5], ["Mg", "2g", 0, 0, 0.2527], ["Mg", "4i", 0, 0.5, 0.1262], ["Mg", "4i", 0, 0.5, 0.3799], ["In", "1c", 0.5, 0.5, 0], ["In", "2h", 0.5, 0.5, 0.2526], ["Al", "1d", 0.5, 0.5, 0.5]], "relaxed_in": "r²SCAN", "starting_structure": "a calculated one from the Alexandria database"}, "values": {"mean_charges_e": {"Mg": 1.15, "In": -3.32, "Al": -3.84}, "charges_of_unlike_sites_e": {"Mg1": 1.16, "Mg2": 1.2, "Mg3": 1.13, "Mg4": 1.13, "Mg5": 1.17, "In1": -3.42, "In2": -3.27}, "mean_basin_volumes_Å3": {"Mg": 10.6, "In": 55.2, "Al": 56.6}}, "ground_state": {"method": "r²SCAN", "program": "our DFT code", "energy_above_hull_meV_per_atom": 6, "magnetic_order": "none"}, "run_times": {"this_property": ["Our DFT code, r²SCAN single point with Bader charges (16 atoms, 676 k-points): 23 s on 16 vCPUs (AMD EPYC)."]}}